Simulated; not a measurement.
{"film": "amorphous InGaZnO₄ (cooled at 270 K/ps)", "defect": "one added F", "series": "Added F atoms in amorphous InGaZnO₄ (cooled at 270 K/ps), from site to site", "method": "Plane-wave PAW DFT in our DFT code, at the one k-point (¼, ¼, ¼) and at the film's own fixed lattice. r²SCAN found the structures, with the middle of a smooth cutoff at 330 eV in the searches and then at 540 eV. HSE06, DD-PBE0 and HISS are single points at those structures, at 510 eV. DD-PBE0 has 1/ε∞ = 0.279 of exact exchange, by the film's calculated ε∞, and HISS is a double range-separated hybrid. An even number of electrons was relaxed without spin, and then tested for a lower magnetic state in r²SCAN, but not in the hybrids. \"HSE06, relaxed\" is no single point, but has each structure converged again in HSE06. At each charge DFT relaxed starting structures about the site. Where a first round of those gave a form of the wanted sort, with an even number of electrons, a learned potential proposed more. The lowest form of that sort was taken, which needn't be the lowest in the cell. Where hops were searched, it then settled, step by step, into any lower minimum that it reaches with its charge kept, either over less than 0.2 eV or, if that minimum is no hop away, by a way no higher than its lowest hop. The film wasn't annealed about it. Only the ion F⁻ was searched, between the film's atoms or in the place of an O that it pushes out. The first starts lay within about 3.5 Å of the chosen O, and were followed wherever they relaxed to. A formation energy has the Fermi level at the same method's conduction edge, counts F from ½F₂ at rest, and has Kumagai and Oba's correction for a charge's images. The edges are from a 2×2×2 mesh through Γ. Electrons that spread over more than a quarter of the atoms are the band's, and give no value. Atoms' charges and spins, lengths and harmonic wavenumbers are r²SCAN's, the last with all but the defect's own atoms held. A free energy adds the ideal gases, those atoms' modes and an O₂'s spin states, less the chosen O's three modes for each O of the film that those atoms include or replace, and no other change in the film's vibrations or edges. To see whether the glass itself had relaxed, each of r²SCAN's forms was undone and relaxed, which can miss a gain. A form one hop away wasn't, and may include one. It's the end of a hop that was recorded, and others may end lower. In, Ga and Zn count as bonded to O, F or N within 2.65, 2.35 and 2.5 Å, and to Cl within 0.35 more. Two anions are bonded within 2.1 Å, or 2.3 with Cl. A metal's count of O leaves out an added O₂. Its bond to O is broken or made if it passes that length by 0.15 Å on both sides. Coordinates are in Å from the middle of the defect's anions, or from the O that has most of a lone hole, as are a form's distances to the chosen site and to other forms. The film's change leaves out any atom that is added or taken out, with its bonds.", "film's_making": "The film is modelled by 8 cubic, periodic and stoichiometric cells of 168 atoms, with no surface and no hydrogen of their own. A learned potential cooled each from a melt, at 270 K/ps from 1,900 to 700 K, at no pressure. r²SCAN relaxed the cells to zero pressure, though a cube keeps a shear stress of about 1 GPa, and aged them: it put a vacancy (neutral, and +2) or a proton at each O, or a hydride beside each metal atom, relaxed, undid that and relaxed again, and kept any form that was over 0.04 eV lower with no O–O or metal–metal bond. A wider search can still find lower ones. A sputtered or ALD film isn't made so, and its structure may differ.", "known_errors": "At 30 sites of ten such defects in three compositions, r²SCAN's search was repeated with up to twice the starts and other random shakes. Of their 55 forms, 51 kept their energy within 0.05 eV. The other four differed by 0.3 to 0.5 eV (20 to 35% of r²SCAN's mean gap), two each way, so a search can miss a lower form. In cells four times as large, relaxed again in r²SCAN at the lower cutoff and with no new search, 55 formation energies moved by 0.13 eV, and 39 levels by 0.12 (root mean squares; both about 9% of that gap). Those of charged added O, of two holes and of two trapped electrons moved by up to 0.5. At the same structures, 16 r²SCAN levels differed in VASP by 0.04 eV, and 47 formation energies by 0.08 (root mean squares; 3 and 6% of that gap).", "lab_check": "No energy or level of this defect in an amorphous film was compared with a measurement, so those and their trends with composition are unchecked. In crystals, the enthalpies of making ZnF₂ and GaF₃ from their metals' oxides and F₂, with O₂ given off, were compared with measured ones, at 298 K and with r²SCAN's harmonic modes. HSE06's were 2.5% off (0.05 eV for each F; a root mean square), within our bar of 0.2 eV, r²SCAN's and DD-PBE0's 3%, and HISS's 6%. HSE06's gap of amorphous InGaZnO₄ is 21% under measured ones, and DD-PBE0's and HISS's are 8 to 9% over.", "cell": {"atoms": "In24 Ga24 Zn24 O96", "side_Å": 12.91, "film's_density_g/cm³": 5.75}, "site": "cell 5, site 145, an O that was chosen at random, apart from its cell's others", "cell's_gap_eV": {"r²SCAN": 0.95, "HSE06": 2.08, "DD-PBE0": 3.06, "HISS": 2.93, "HSE06, relaxed": 2.19}, "calculated_static_permittivity_in_the_correction": 12.3, "charges": [{"charge": "−1", "starting_structures": "45", "it_is": "a fluoride ion", "its_anions": [{"atom": "F", "its_metals_(and_how_many_O_each_has)": "Zn at 2.05 Å (3 O), Ga at 2.16 Å (4 O), In at 2.25 Å (5 O)", "Bader_charge_e": -0.81}], "from_the_chosen_site_Å": 2.52, "film's_change": {"furthest_move": "Zn by 0.43 Å", "bonds_broken": "1 Zn–O"}, "atoms_within_3.5_Å_xyz": "F 0.00 0.00 0.00; Zn 0.76 -0.65 1.79; Ga -0.64 1.92 -0.77; In 0.22 -0.75 -2.11; O -2.19 1.45 0.14; O 2.28 -0.44 -1.36; O -0.43 1.24 -2.46; O 2.42 0.57 1.34; O 1.14 2.53 -0.54; Ga 2.47 1.25 -0.62; O -1.92 -1.11 -1.90; O -0.77 -1.35 2.64; Ga -2.04 -2.36 -0.60; O -0.88 -3.01 0.66; O 1.88 -2.25 1.43; O 0.50 -2.84 -1.84", "its_own_atoms'_wavenumbers_cm⁻¹": [354, 277, 198], "formation_energy_eV": {"r²SCAN": -3.81, "HSE06": -3.81, "DD-PBE0": -4.28, "HISS": -4.53, "HSE06, relaxed": -3.84}, "of_which_the_images'_correction_in_r²SCAN_eV": 0.13, "to_add_for_a_free_energy_eV": {"against": "1 bar of F₂", "100 °C": 0.32, "250 °C": 0.44}}], "note_on_the_runs": "A run of rough relaxations has up to four, with the time of all and the steps of the longest.", "run_times": ["rough r²SCAN relaxations of a search, in our DFT code, 13 runs (168 to 169 atoms): 131 to 1,592 s each on 4 vCPUs (AMD EPYC, Intel Xeon).", "relaxations with a learned potential, and not DFT (169 atoms): 9 s on one shared H100.", "r²SCAN relaxation and single point, in our DFT code, 2 runs (168 to 169 atoms): 245 to 518 s each on 8 vCPUs (AMD EPYC, Intel Xeon).", "single points in HSE06, DD-PBE0, HISS, with the search for lower states, in our DFT code (169 atoms): 66 s on one H100.", "HSE06 relaxation and single point, in our DFT code (169 atoms): 24 s on one H100.", "r²SCAN force constants by finite differences, in our DFT code, 2 runs (168 to 169 atoms): 248 to 363 s each on 8 vCPUs (AMD EPYC, Intel Xeon).", "the molecule F₂ in each method, with its modes, in our DFT code (2 atoms): 166 s on 8 vCPUs (AMD EPYC).", "rough r²SCAN relaxations of a search, in our DFT code (168 atoms): 64 s on 8 vCPUs (AMD EPYC).", "single points in HSE06, DD-PBE0, HISS, with the search for lower states, in our DFT code (168 atoms): 44 s on one H200.", "HSE06 relaxation and single point, in our DFT code (168 atoms): 24 s on one H200.", "single points in r²SCAN, HSE06, DD-PBE0, HISS, with the search for lower states, in our DFT code (168 atoms): 119 s on one H200.", "single points in HSE06, with the search for lower states, in our DFT code (168 atoms): 36 s on one H200."]}